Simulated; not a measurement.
{"film": "amorphous Ga–Zn oxide (Ga:Zn = 2:1)", "defect": "an oxygen vacancy", "method": "Plane-wave PAW DFT in VASP 6.6.1, with the potentials In_d, Ga_d_GW, Zn, O and H, at 450 eV, in a periodic amorphous cell of about 72 metal atoms, made self-consistent at the one k-point (¼, ¼, ¼). Each run begins with a rough one in PBEsol, which in a charged cell gives a BRMIX warning, as it starts from neutral atoms. Every run is a single point at a structure that r²SCAN relaxed in our DFT code, in a cell that a learned potential had quenched. A defect's structure is a minimum from a search about one site. It needn't be the lowest there, nor its charge the stable one. The cell has one defect for about 100 O, and a uniform background cancels any charge. Its O are matched to the perfect film's by the least movement, which also names any vacant site, and a distance from the defect is from the nearest of that site and its H. r²SCAN and LAK are meta-GGAs, and HSE06 is a screened hybrid. A hyperfine coupling, as ESR or ENDOR sees it, is between the cell's one unpaired electron and a nucleus, with the atoms at rest, scalar relativity and no spin–orbit coupling. It has an isotropic (Fermi contact) part and a dipolar one, and its principal values include both. The core's polarisation is included for O, and left out for the metals. The nuclear g-factors are 5.586 for ¹H, −0.758 for ¹⁷O, 1.231 for ¹¹⁵In, 1.344 for ⁶⁹Ga and 0.350 for ⁶⁷Zn, from PySCF's table. An atom's spin is that within its own sphere, so the atoms' spins add up to less than one, and H's small sphere holds only about 37% of a neutral H atom's. The spread is the share of the atoms over which the spin lies, by the participation ratio of their spins' sizes. The pattern's standard deviation is that in field of all the ESR lines together, resolved splittings included, from the couplings of all the cell's In, Ga and H, taken as those isotopes, over all directions, at a g of 2 and in a much greater field. It isn't one line's width, and where one nucleus gives most of it, ESR may see separate lines. In, Ga and Zn count as bonded to O within 2.65, 2.35 and 2.5 Å, and to H within 2.45, 2.2 and 2.25, and H to O within 1.3.", "film's_making": "The film is modelled by 8 cubic, periodic and stoichiometric cells of 168 atoms, with no surface and no hydrogen of their own. A learned potential cooled each from a melt, at 10 K/ps from 1,900 to 700 K, at no pressure. r²SCAN relaxed the cells to zero pressure, though a cube keeps a shear stress of about 1 GPa, and aged them: it put a vacancy (neutral, and +2) or a proton at each O, or a hydride beside each metal atom, relaxed, undid that and relaxed again, and kept any form that was over 0.04 eV lower with no O–O or metal–metal bond. A wider search can still find lower ones. A sputtered or ALD film isn't made so, and its structure may differ.", "known_errors": "Such a form is almost never the stable one, and many sites have none. Of about 2,100, 99% lay over the mean of the two neighbouring charges in HSE06, and a neutral H atom by 1.7 to 3.2 eV. In eight small radicals in r²SCAN, each element's largest principal values were on average within 3% of those of PySCF with all electrons. In another, whose spin lies in a p orbital of O, r²SCAN's isotropic part there was 50% too large, and HSE06's 4%. At a Zn with spin in its d shell, the core's term that is left out can exceed the isotropic coupling. In six defects' cells in r²SCAN, four k-points moved the largest isotropic coupling by at most 3%, though in three the gap closed, so a larger cell, which wasn't tried, might not hold the electron so. LAK's and HSE06's values are at r²SCAN's structure, and would differ at their own. No second code has repeated a film.", "lab_check": "Against the largest principal values at ten nuclei, of interstitial Zn in ZnSe, H in CaF₂, muonium in MgO and the radicals ZnH, GaO and InO, HSE06's median miss was 5%, with eight within 30%, which passes our bars of 15% and three quarters. r²SCAN's was 5%, and LAK's 6%. But the only Ga and In among them, in GaO and InO, were 46 and 68% too small in HSE06, 30 and 44% in r²SCAN, and 10 and 12% in LAK. We found no measured coupling of a vacancy, or in a film.", "series": "Hyperfine couplings: oxygen vacancies in amorphous Ga–Zn oxide (Ga:Zn = 2:1)", "cell": {"name": "cell 2, site 149", "atoms_with_no_defect": "Ga48 Zn24 O96", "side_Å": 12.77, "film's_density_g/cm³": 5.08}, "charge": "+1", "metals_about_the_vacant_site_in_the_perfect_film": "Ga3", "atoms_within_4_Å_of_the_defect_or_described_below,_by_their_numbers_in_this_cell,_xyz_in_Å": "the vacant site: 0.00 0.00 0.00; Ga 7: -0.70 1.64 0.51; Ga 15: -1.18 -1.48 0.82; Ga 45: 1.83 -0.96 1.22; O 102: 0.26 -1.47 2.03; O 95: 1.75 -1.78 -0.46; O 90: 0.02 2.31 -1.09; O 108: -2.48 -0.81 -0.31; O 142: 2.33 0.76 1.27; Ga 25: 1.66 -0.94 -2.04; O 115: -0.02 -0.94 -2.77; Zn 62: -2.04 -0.81 -2.17; O 85: -2.56 1.71 0.48; O 144: -0.89 -3.00 -0.17; O 140: 0.00 2.49 1.96; O 73: 2.48 0.67 -2.21; Ga 40: 1.71 2.33 -1.83; O 113: -2.36 -1.05 2.29; Ga 33: -3.38 0.14 1.10; Zn 49: 0.85 -3.50 -0.59; Zn 64: -0.76 -0.48 3.69; Zn 58: -0.87 3.59 -2.20; Zn 66: 0.67 -3.04 3.37", "electrons": "one more than O²⁻, OH⁻, H⁻ and H₂ need", "spin's_spread": {"r²SCAN": 0.042, "LAK": 0.041, "HSE06": 0.035}, "atom_with_the_most_spin_in_its_sphere": {"r²SCAN": "Ga 7", "LAK": "Ga 7", "HSE06": "Ga 7"}, "nuclei,_which_are_any_H_and_the_atoms_with_the_most_spin_or_contact_density": [{"nucleus": "⁶⁹Ga of atom 7", "neighbours": "O at 1.83, 1.86 and 1.88 Å; nearest metal Ga at 3.12 Å", "from_the_defect_Å": 1.86, "in_the_perfect_film": "O at 1.81, 1.84, 1.86 and 1.89 Å; nearest metal Ga at 3.21 Å", "moved_from_there_Å": 0.15, "spin_in_s,_p_and_d": {"r²SCAN": "0.092 0.091 0.009", "LAK": "0.094 0.091 0.008", "HSE06": "0.097 0.097 0.012"}, "isotropic_coupling_MHz": {"r²SCAN": 1789, "LAK": 1833, "HSE06": 1864}, "principal_values_MHz": {"r²SCAN": [1729, 1729, 1910], "LAK": [1768, 1768, 1964], "HSE06": [1799, 1799, 1993]}}, {"nucleus": "¹⁷O of atom 108", "neighbours_(and_how_many_O_each_metal_has)": "Ga at 1.85 Å (4 O), Zn at 1.91 Å (4 O), Ga at 1.92 Å (5 O)", "from_the_defect_Å": 2.63, "in_the_perfect_film": "Ga at 1.87 Å (5 O), Zn at 1.90 Å (4 O), Ga at 1.90 Å (5 O)", "moved_from_there_Å": 0.27, "spin_in_s,_p_and_d": {"r²SCAN": "0.005 0.062 0.000", "LAK": "0.005 0.065 0.000", "HSE06": "0.005 0.060 0.000"}, "isotropic_coupling_MHz": {"r²SCAN": -41.7, "LAK": -44.5, "HSE06": -41.1}, "principal_values_MHz": {"r²SCAN": [-28.8, -29.2, -67.2], "LAK": [-31.7, -32.4, -69.5], "HSE06": [-28.3, -28.6, -66.4]}}, {"nucleus": "¹⁷O of atom 140", "neighbours_(and_how_many_O_each_metal_has)": "Ga at 1.83 Å (4 O), Ga at 1.83 Å (3 O), Zn at 2.06 Å (5 O)", "from_the_defect_Å": 3.17, "in_the_perfect_film": "Ga at 1.81 Å (4 O), Ga at 1.83 Å (4 O), Zn at 2.05 Å (5 O)", "moved_from_there_Å": 0.14, "spin_in_s,_p_and_d": {"r²SCAN": "0.005 0.048 0.000", "LAK": "0.005 0.051 0.000", "HSE06": "0.005 0.046 0.000"}, "isotropic_coupling_MHz": {"r²SCAN": -40.7, "LAK": -42.1, "HSE06": -41.4}, "principal_values_MHz": {"r²SCAN": [-30.7, -31.0, -60.4], "LAK": [-32.3, -32.6, -61.4], "HSE06": [-31.4, -32.0, -60.8]}}, {"nucleus": "⁶⁹Ga of atom 15", "neighbours": "O at 1.84, 1.85, 1.88 and 1.94 Å; nearest metal Ga at 2.75 Å", "from_the_defect_Å": 2.06, "in_the_perfect_film": "O at 1.85, 1.90, 1.94, 1.96 and 1.99 Å; nearest metal Ga at 2.75 Å", "moved_from_there_Å": 0.11, "spin_in_s,_p_and_d": {"r²SCAN": "0.008 0.014 0.010", "LAK": "0.006 0.012 0.011", "HSE06": "0.008 0.015 0.011"}, "isotropic_coupling_MHz": {"r²SCAN": 146, "LAK": 115, "HSE06": 138}, "principal_values_MHz": {"r²SCAN": [131, 134, 172], "LAK": [99, 101, 143], "HSE06": [123, 126, 167]}}, {"nucleus": "⁶⁷Zn of atom 58", "neighbours": "O at 1.85, 1.89 and 1.91 Å; nearest metal Ga at 2.89 Å", "from_the_defect_Å": 4.3, "in_the_perfect_film": "O at 1.84, 1.87 and 1.90 Å; nearest metal Ga at 2.95 Å", "moved_from_there_Å": 0.17, "spin_in_s,_p_and_d": {"r²SCAN": "0.004 0.002 0.001", "LAK": "0.004 0.002 0.001", "HSE06": "0.004 0.002 0.000"}, "isotropic_coupling_MHz": {"r²SCAN": 19.6, "LAK": 17.2, "HSE06": 16.3}, "principal_values_MHz": {"r²SCAN": [19.0, 19.5, 20.3], "LAK": [16.6, 17.0, 17.9], "HSE06": [15.7, 16.1, 17.1]}}, {"nucleus": "⁶⁷Zn of atom 66", "neighbours": "O at 2.07, 2.07, 2.09, 2.11 and 2.22 Å; nearest metal Zn at 2.95 Å", "from_the_defect_Å": 4.59, "in_the_perfect_film": "O at 2.03, 2.06, 2.08, 2.11 and 2.26 Å; nearest metal Zn at 2.98 Å", "moved_from_there_Å": 0.08, "spin_in_s,_p_and_d": {"r²SCAN": "0.004 0.002 0.001", "LAK": "0.003 0.002 0.001", "HSE06": "0.003 0.002 0.001"}, "isotropic_coupling_MHz": {"r²SCAN": 16.8, "LAK": 14.8, "HSE06": 14.7}, "principal_values_MHz": {"r²SCAN": [16.1, 16.3, 18.0], "LAK": [14.1, 14.3, 16.1], "HSE06": [14.1, 14.2, 15.7]}}], "ESR_pattern's_standard_deviation_mT": {"whole": {"r²SCAN": 71.8, "LAK": 73.5, "HSE06": 74.8}, "without_the_nucleus_that_adds_most": {"r²SCAN": 6.4, "LAK": 5.1, "HSE06": 5.8}}, "run_times": ["r²SCAN single point with spin, and hyperfine couplings, in VASP (167 atoms): 1,281 s on 16 vCPUs (Intel Xeon).", "LAK single point with spin, and hyperfine couplings, in VASP (167 atoms): 1,260 s on 16 vCPUs (Intel Xeon).", "HSE06 single point with spin, and hyperfine couplings, in VASP (167 atoms): 5,017 s on 32 vCPUs (AMD EPYC)."]}